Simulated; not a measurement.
{"formula": "RbAuPuSe3", "space_group": "Cmcm", "property": "magnetic ordering temperature, exchange couplings and magnons", "method": {"name": "r²SCAN+rVV10 fit to collinear orders' energies, with a classical Monte Carlo", "program": "The DFT code and UppASD 6.0.2", "known_error": "Our tests had too few crystals with such spins to give its error."}, "notes": ["The couplings are from the energies of collinear orders, with the relaxed crystal held. 12 runs were made, in cells of up to 24 atoms. The k-meshes have 32 to 81 points.", "The Curie–Weiss temperature is much rougher than an ordering temperature, and can have the wrong sign where couplings compete.", "With the same couplings, quantum spins S would have mean-field and Curie–Weiss temperatures (S + 1)/S times as large as these classical ones.", "The remaining notes are on the crystal's structure and ground state.", "A partly filled 5f shell has several states in r²SCAN, and a calculation can end in one that is up to 0.1 eV per atom above the lowest, with another gap and another ranking of the magnetic orders.", "r²SCAN puts the filled 5f levels of plutonium too high and the empty ones too low, so the real gap may be much wider than r²SCAN's.", "r²SCAN+rVV10 can choose the wrong magnetic order, or give one to a crystal that really has none."], "caution": "Some of these results are doubtful; see the notes after them.", "structure": {"cell": {"a": 4.211, "b": 14.833, "c": 10.72}, "sites": [["Rb", "4c", 0, 0.2522, 0.25], ["Au", "4c", 0, 0.547, 0.25], ["Pu", "4a", 0, 0, 0], ["Se", "4c", 0, 0.9352, 0.25], ["Se", "8f", 0, 0.3729, 0.5405]], "relaxed_in": "r²SCAN+rVV10", "starting_structure": "a calculated one from the Alexandria database"}, "values": {"neel_temperature_K": null}, "ground_state": {"method": "r²SCAN+rVV10", "program": "dft", "energy_above_hull_meV_per_atom": 0, "magnetic_order": "antiferromagnetic"}, "notes_on_the_results": {"notes": ["The fit is too poor for any of the figures below to be given as a value. Such a misfit comes from couplings of more than two spins, from orbitals that are filled differently in different orders, or from longer couplings than could be fitted.", "They are fitted to E = −Σ J e·e over pairs of unit vectors, so a positive J favours parallel spins. There are 4 couplings, out to 7.7 Å, which take in those of longer bonds. Of the couplings, 3 are too small to tell from none, and taken as none. The model lacks a coupling between spins two steps apart along a row of neighbours, at 8.4 Å, which no order in a merely doubled cell can show. The fit misses the energies by 14 meV per spin, where those energies span 100 meV per spin. The spins are Pu 4.0 μB, by the orders' net moments. Spin–orbit coupling is left out, and the functional describes the f moments of Pu badly, so what follows may be far from the truth.", "The chief couplings in meV, each with the first atom's number of such neighbours: Pu–Pu +34.1 (2 at 4.21 Å).", "All of one atom's couplings add up to: Pu +68.2 meV.", "In the model this order is stable against every small turn, so no spiral, canting or other order lies lower.", "In a classical Monte Carlo (UppASD) it orders at 4.8 K, against 264 K in mean field. Its couplings of over a twentieth of the strongest join the spins only into chains. The Monte Carlo's figure then rests on what little holds the order together, and on the shape of the sample that was simulated, so it isn't given as a value. Whether and where the real crystal orders would also depend on quantum fluctuations and on the anisotropy, which is left out. The Curie–Weiss temperature is +264 K for these classical spins.", "Magnons, by UppASD's linear spin-wave theory without anisotropy: their band is 68 meV wide, and a softer mode lies below the long waves, so no speed is given for them.", "The remaining notes are on the crystal's structure and ground state.", "The ground state's moments on plutonium are the spins alone, without the orbital moments that spin–orbit coupling brings. The real moments on plutonium, and their order, may be quite different, or they may vanish.", "Against the structure on which the magnetic orders were first compared, the lowest one's relaxation strains the crystal by up to 1.2% and shifts atoms by up to 0.06 Å.", "The ground state's band edges weren't searched for again with spin–orbit coupling, so its gap with that may be too wide."]}, "run_times": {"this_property": ["r²SCAN+rVV10 single point, 12 runs (spin-polarised): from 79 s (12 atoms, 81 k-points) to 10 min (24 atoms, 36 k-points) on 16 vCPUs (Intel Xeon), summing to 44 min.", "UppASD, classical Heisenberg Monte Carlo temperature scan with the model's ground state and spin waves (4 spins and 4 couplings per cell, supercells of some thousands of spins): 33 s on 16 vCPUs (AMD EPYC).", "Together these used 12 vCPU-hours."]}}